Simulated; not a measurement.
{"material": "amorphous SiO₂/largely crystalline HfO₂ with an oxide layer of 75% Ba and 25% Sr", "family": "dipole layers between amorphous silica and largely crystalline hafnia", "design": {"dopant": "Sr", "codopant": "Ba", "share": 75}, "added_cations_1e14_per_cm2": {"Ba": 5.44, "Sr": 1.81}, "method": "Learned potentials made this structure. NEP89 quenched the two films, and PET-MAD relaxed them, and then, with every mass set to 25 u, melted the middle of the stack at 5000 K, held it at 3200 K for 4.5 ps, cooled it to 1400 K in 9 ps and then to 100 K, and relaxed it. r²SCAN at 500 eV (PAW, Γ point, dipole correction) then relaxed it for up to 12 steps, towards 0.12 eV/Å. Atoms tagged 0 stayed where the potentials put them, and those tagged 2 moved as one body. The undoped stacks' and crystalline oxides' values were calculated beforehand in the DFT code, with the same PAW files. A threshold shift is the vacuum step of a blank, which is the same stack with a layer of HfO₂, less this stack's.", "check_against_measurements": "This method missed its check: for six elements, differences between mean shifts were 0.32 V off, where 0.25 was allowed and predicting no change gives 0.44. That supports a large change's direction, and not its size. The other quantities are unchecked. No measured shift was compared for Ba. Measured with Sr alone, in other stacks: the most negative of five caps of unknown dose (Kirsch et al., Applied Physics Letters, 2008), whose shifts were 0.25 to 0.6 V in size (Sivasubramani et al., VLSI Symposium 2007).", "limits": "There is no silicon channel, gate metal or fixed charge, and the layer was put at the interface by hand. The potentials have no explicit long-range electrostatics. PET-MAD's energies favour large dipoles more than r²SCAN's do, so it probably exaggerates differences between layers. The slab's free faces can set its gap. The melt's height is fixed by an assumed volume for each oxide, which the added thickness mostly repeats.", "note": "This is one small glass. Its step scatters from glass to glass by 0.6 to 1.2 V, depending on the layer, so only the mean of many is a prediction. A state's shares are as the DFT code divides it among the atoms, and another division would give other shares.", "zero_of_the_shifts": "The blank only adds HfO₂ to HfO₂, which should shift nothing, yet its vacuum step lies 0.26 ± 0.05 V from that of the stack with no layer, for an unknown cause. So the zero of these shifts is unsure by about that much, and those from the blank were mostly more negative than the measured ones.", "threshold_shift_of_all_cells_V": {"mean": -1.369, "standard_error": 0.078, "cells": 128, "mean_from_the_stack_with_no_layer": -1.104}, "r2SCAN": {"vacuum_step_hafnia_less_silica_eV": 0.016, "slab_gap_eV": 3.918, "highest_filled_state_shares": {"O": 0.91, "Si": 0.0, "Hf": 0.03, "Ba": 0.05, "Sr": 0.01}, "lowest_empty_state_shares": {"O": 0.71, "Si": 0.25, "Hf": 0.0, "Ba": 0.03, "Sr": 0.01}, "threshold_shift_V": -1.642, "largest_force_left_eV_per_angstrom": 0.825, "dopants": {"Ba": {"effective_coordination_number": 5.78, "oxygen_bond_angstrom": 2.681, "share_of_its_oxygens_on_Si": 0.56, "share_of_its_oxygens_on_Hf": 0.52}, "Sr": {"effective_coordination_number": 5.46, "oxygen_bond_angstrom": 2.533, "share_of_its_oxygens_on_Si": 0.58, "share_of_its_oxygens_on_Hf": 0.42}}, "Si_O_Si_bridges": 43, "oxygens_on_one_Si": 10, "O_O_bonds": 0}, "structure_from_the_learned_potentials": {"cell_angstrom": [10.5, 10.5, 30.0], "elements": "O Si O O O O O O O O O O O Si Si Si O O Si Si O O O O Si Si O Si Si O Si O Si O O O O Si O Si Si O O O Si O O O O O Si O O O O O O O Si O Si O Si O O Si Si Si Si O O O O Hf O O O Hf O O O Hf O O Hf O O Hf Hf O O Hf O O O O Hf O O O O Hf Hf O Hf O Hf Hf O Hf O O O Hf O O Hf O O Hf O O O Hf Hf O Hf O O O O Hf Hf O O Hf O O O O O Hf O O Ba O Sr Ba Ba Ba O O Ba O Sr O O Ba O O", "tags": "1001100011101111001100100000111001101100011111010110100111100001110011001211212221112211222111111221212222212112122211212211211122122112211122211111111111111111", "positions_angstrom": [[0.168, 9.685, 12.343], [8.002, 7.991, 6.358], [7.133, 3.147, 7.729], [7.843, 6.575, 9.838], [8.006, 3.049, 11.92], [8.863, 3.274, 5.821], [6.727, 7.056, 5.971], [1.797, 2.548, 8.808], [7.412, 2.863, 14.438], [4.795, 2.704, 14.154], [2.944, 8.291, 12.55], [3.029, 1.208, 6.894], [0.289, 0.44, 9.904], [10.396, 10.329, 13.875], [0.278, 2.809, 12.81], [2.553, 6.725, 12.905], [7.755, 9.486, 5.696], [6.931, 1.698, 5.472], [6.117, 1.833, 14.158], [3.629, 9.765, 12.574], [6.109, 5.636, 8.104], [7.339, 0.576, 7.832], [0.336, 2.746, 11.071], [2.779, 5.827, 8.709], [5.842, 5.8, 6.517], [6.678, 1.872, 8.599], [9.803, 2.257, 8.277], [6.895, 0.259, 6.274], [4.506, 8.952, 9.8], [1.13, 6.567, 13.559], [8.133, 3.912, 13.297], [10.271, 7.116, 8.489], [10.006, 3.238, 6.958], [1.718, 3.145, 13.405], [6.406, 1.142, 12.692], [5.298, 10.439, 6.276], [5.019, 5.906, 10.372], [7.493, 1.577, 11.568], [10.113, 4.796, 7.404], [2.876, 5.554, 7.11], [8.895, 7.682, 9.147], [6.75, 1.885, 10.172], [10.139, 1.444, 13.455], [2.857, 0.63, 12.521], [9.902, 10.067, 10.978], [2.698, 7.499, 18.632], [8.03, 8.326, 7.942], [2.622, 5.86, 11.418], [1.516, 6.285, 6.525], [4.68, 9.697, 11.233], [5.334, 9.654, 15.417], [4.183, 9.732, 8.441], [9.088, 9.62, 14.472], [0.881, 2.665, 6.309], [4.234, 6.1, 6.386], [9.359, 8.71, 10.282], [4.526, 9.719, 13.964], [3.283, 7.93, 9.939], [3.399, 6.344, 10.105], [3.01, 3.944, 6.916], [10.464, 6.344, 7.065], [6.355, 4.455, 5.702], [4.367, 0.51, 7.479], [9.764, 3.974, 13.428], [8.57, 0.439, 11.302], [6.252, 6.535, 9.44], [2.219, 2.569, 7.228], [7.271, 3.165, 6.116], [0.387, 2.033, 9.564], [5.863, 8.114, 9.485], [9.401, 7.14, 6.059], [5.075, 1.674, 8.382], [7.57, 9.995, 20.693], [9.262, 10.12, 24.1], [3.825, 10.074, 19.932], [2.262, 1.908, 18.732], [5.762, 8.657, 22.707], [9.139, 6.087, 20.436], [2.262, 0.88, 22.52], [2.263, 3.405, 22.708], [7.513, 0.914, 24.476], [7.524, 8.637, 19.174], [1.896, 4.602, 19.226], [5.805, 7.375, 18.776], [7.511, 7.538, 22.997], [4.011, 6.164, 24.468], [7.44, 4.854, 20.665], [4.01, 3.412, 19.0], [2.263, 10.122, 24.102], [4.013, 8.972, 24.528], [9.26, 0.874, 22.517], [5.78, 0.712, 20.342], [7.472, 2.003, 20.861], [0.146, 3.585, 16.978], [3.8, 3.652, 17.075], [7.52, 7.373, 20.855], [7.443, 3.359, 19.266], [4.013, 0.914, 24.472], [2.263, 8.655, 22.709], [8.972, 9.835, 18.518], [5.763, 6.131, 22.515], [2.425, 6.278, 20.277], [4.012, 2.289, 23.001], [9.262, 3.4, 22.712], [5.762, 4.874, 24.097], [7.509, 3.724, 24.527], [4.011, 7.54, 22.998], [0.558, 3.14, 18.877], [7.511, 8.972, 24.523], [4.328, 8.726, 18.526], [4.01, 2.012, 20.856], [0.514, 3.721, 24.527], [9.25, 1.953, 18.905], [5.763, 10.123, 24.1], [9.264, 8.651, 22.709], [0.51, 6.162, 24.477], [9.34, 0.543, 20.311], [7.992, 5.883, 15.896], [9.266, 6.124, 22.516], [2.226, 0.772, 20.424], [2.257, 6.128, 22.518], [4.013, 3.724, 24.526], [9.546, 4.511, 19.298], [9.239, 5.308, 17.211], [0.512, 7.535, 23.002], [7.855, 3.62, 17.335], [5.708, 5.99, 20.344], [0.142, 6.455, 16.408], [0.513, 8.971, 24.528], [7.512, 6.165, 24.468], [6.042, 9.93, 18.702], [2.262, 4.872, 24.1], [7.511, 2.287, 23.002], [0.506, 6.936, 20.768], [4.1, 7.38, 20.884], [0.513, 2.286, 23.001], [5.762, 3.406, 22.706], [6.303, 8.421, 15.417], [5.742, 2.134, 18.932], [0.54, 2.113, 20.848], [5.765, 0.88, 22.52], [9.262, 4.872, 24.1], [0.51, 0.912, 24.472], [6.095, 0.688, 15.354], [0.542, 8.625, 17.611], [7.479, 5.34, 13.248], [5.984, 4.597, 16.184], [8.731, 1.24, 16.412], [2.837, 1.462, 15.486], [1.992, 4.993, 15.563], [4.22, 9.616, 16.643], [8.827, 6.965, 18.609], [3.615, 2.912, 11.787], [0.647, 10.094, 20.115], [9.406, 7.089, 14.323], [5.78, 4.624, 18.774], [1.005, 10.312, 15.047], [5.922, 7.297, 13.193], [3.998, 4.891, 20.476], [3.768, 6.092, 13.776]]}, "structure_after_r2SCAN": {"cell_angstrom": [10.5, 10.5, 30.0], "elements": "O Si O O O O O O O O O O O Si Si Si O O Si Si O O O O Si Si O Si Si O Si O Si O O O O Si O Si Si O O O Si O O O O O Si O O O O O O O Si O Si O Si O O Si Si Si Si O O O O Hf O O O Hf O O O Hf O O Hf O O Hf Hf O O Hf O O O O Hf O O O O Hf Hf O Hf O Hf Hf O Hf O O O Hf O O Hf O O Hf O O O Hf Hf O Hf O O O O Hf Hf O O Hf O O O O O Hf O O Ba O Sr Ba Ba Ba O O Ba O Sr O O Ba O O", "tags": "1001100011101111001100100000111001101100011111010110100111100001110011001211212221112211222111111221212222212112122211212211211122122112211122211111111111111111", "positions_angstrom": [[0.338, 9.878, 12.166], [8.002, 7.991, 6.358], [7.133, 3.147, 7.729], [7.895, 6.546, 9.79], [8.084, 3.162, 11.592], [8.863, 3.274, 5.821], [6.727, 7.056, 5.971], [1.797, 2.548, 8.808], [7.287, 3.322, 14.039], [4.748, 2.961, 13.626], [3.324, 8.359, 12.557], [3.029, 1.208, 6.894], [0.391, 0.395, 9.725], [10.205, 10.445, 13.628], [0.176, 2.906, 12.649], [3.02, 6.794, 12.949], [7.755, 9.486, 5.696], [6.931, 1.698, 5.472], [6.076, 2.169, 13.87], [3.931, 9.847, 12.588], [6.109, 5.636, 8.104], [7.339, 0.576, 7.832], [0.287, 2.744, 10.945], [2.779, 5.827, 8.709], [5.842, 5.8, 6.517], [6.678, 1.872, 8.599], [9.803, 2.257, 8.277], [6.895, 0.259, 6.274], [4.582, 8.968, 9.793], [1.573, 6.704, 13.566], [8.11, 4.201, 12.85], [10.271, 7.116, 8.489], [10.006, 3.238, 6.958], [1.634, 3.139, 13.198], [6.672, 1.204, 12.693], [5.298, 10.439, 6.276], [5.072, 5.872, 10.318], [7.607, 1.636, 11.458], [10.113, 4.796, 7.404], [2.876, 5.554, 7.11], [8.895, 7.682, 9.147], [6.675, 1.829, 10.163], [9.884, 1.578, 13.238], [3.042, 0.642, 12.623], [9.978, 10.099, 10.821], [2.395, 7.76, 17.99], [8.03, 8.326, 7.942], [2.856, 5.885, 11.491], [1.516, 6.285, 6.525], [4.825, 9.822, 11.14], [5.364, 10.189, 15.503], [4.183, 9.732, 8.441], [8.917, 9.494, 13.859], [0.881, 2.665, 6.309], [4.234, 6.1, 6.386], [9.39, 8.679, 10.303], [4.953, 9.828, 13.896], [3.356, 7.941, 9.941], [3.492, 6.353, 10.095], [3.01, 3.944, 6.916], [10.464, 6.344, 7.065], [6.355, 4.455, 5.702], [4.367, 0.51, 7.479], [9.733, 4.177, 13.146], [8.666, 0.522, 11.04], [6.297, 6.522, 9.448], [2.219, 2.569, 7.228], [7.271, 3.165, 6.116], [0.389, 2.004, 9.496], [5.915, 8.104, 9.455], [9.401, 7.14, 6.059], [5.075, 1.674, 8.382], [7.298, 10.426, 20.029], [9.004, 10.603, 23.493], [3.503, 10.496, 19.562], [1.953, 2.296, 18.144], [5.504, 9.139, 22.099], [8.862, 6.602, 19.82], [2.004, 1.362, 21.913], [2.005, 3.888, 22.101], [7.255, 1.396, 23.868], [7.196, 9.099, 18.361], [1.712, 5.0, 18.618], [5.485, 7.736, 18.179], [7.253, 8.021, 22.389], [3.752, 6.647, 23.86], [7.223, 5.312, 20.072], [3.802, 3.797, 18.536], [2.005, 10.604, 23.494], [3.755, 9.455, 23.92], [9.002, 1.357, 21.91], [5.518, 1.131, 19.801], [7.237, 2.441, 20.291], [-0.072, 4.003, 16.441], [3.634, 3.884, 16.585], [7.245, 7.865, 20.188], [7.199, 3.79, 18.709], [3.754, 1.397, 23.864], [2.005, 9.138, 22.102], [8.688, 10.347, 17.894], [5.505, 6.614, 21.908], [2.153, 6.66, 19.719], [3.754, 2.772, 22.393], [9.004, 3.882, 22.104], [5.504, 5.356, 23.489], [7.251, 4.207, 23.919], [3.753, 8.023, 22.391], [0.293, 3.574, 18.34], [7.253, 9.455, 23.916], [3.974, 9.052, 18.242], [3.73, 2.49, 20.256], [0.256, 4.204, 23.919], [8.988, 2.437, 18.374], [5.505, 10.606, 23.493], [9.006, 9.134, 22.101], [0.252, 6.645, 23.869], [9.021, 0.964, 19.737], [7.726, 6.282, 15.228], [9.008, 6.606, 21.908], [1.914, 1.199, 19.849], [1.998, 6.611, 21.91], [3.755, 4.206, 23.919], [9.355, 5.019, 18.721], [8.937, 5.74, 16.623], [0.254, 8.017, 22.394], [7.619, 4.065, 16.785], [5.487, 6.425, 19.754], [-0.13, 6.836, 15.863], [0.255, 9.454, 23.92], [7.254, 6.648, 23.86], [5.612, 10.326, 18.262], [2.004, 5.355, 23.492], [7.253, 2.77, 22.394], [0.249, 7.401, 20.144], [3.812, 7.873, 20.214], [0.255, 2.769, 22.393], [5.504, 3.889, 22.098], [6.592, 9.268, 15.984], [5.535, 2.538, 18.385], [0.292, 2.593, 20.272], [5.507, 1.363, 21.912], [9.004, 5.354, 23.493], [0.252, 1.394, 23.864], [5.933, 1.287, 15.257], [0.211, 9.016, 17.108], [7.64, 5.654, 12.579], [5.647, 4.853, 15.554], [8.673, 1.74, 15.949], [2.674, 1.801, 15.236], [2.069, 5.724, 15.837], [3.955, 10.016, 16.322], [8.519, 7.397, 17.941], [3.458, 2.898, 11.482], [0.337, 10.53, 19.564], [9.815, 7.029, 13.54], [5.518, 5.02, 18.236], [0.616, 10.618, 14.959], [6.621, 7.886, 13.632], [3.761, 5.348, 19.955], [4.223, 6.278, 13.89]]}, "run_times": ["melt and quench of 2 cells with the learned potential PET-MAD, 64 runs (160 atoms): 3,698 to 8,943 s each on 4 vCPUs (AMD EPYC, Intel Xeon).", "r²SCAN relaxation, 128 runs (160 atoms): 133 to 767 s each on 16 vCPUs (AMD EPYC, Intel Xeon).", "HSE06 single point, 4 runs (160 atoms): 456 to 1,087 s each on 16 vCPUs (AMD EPYC, Intel Xeon)."]}